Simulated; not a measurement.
{"material": "amorphous SiO₂/largely crystalline HfO₂ with an oxide layer of 75% Al and 25% Eu", "family": "dipole layers between amorphous silica and largely crystalline hafnia", "design": {"dopant": "Eu", "codopant": "Al", "share": 75}, "added_cations_1e14_per_cm2": {"Al": 5.44, "Eu": 1.81}, "method": "Learned potentials made this structure. NEP89 quenched the two films, and PET-MAD relaxed them, and then, with every mass set to 25 u, melted the middle of the stack at 5000 K, held it at 3200 K for 4.5 ps, cooled it to 1400 K in 9 ps and then to 100 K, and relaxed it. r²SCAN in VASP at 420 eV (PAW, Γ point, dipole correction) then relaxed it for up to 12 steps, towards 0.12 eV/Å. Atoms tagged 0 stayed where the potentials put them, and those tagged 2 moved as one body. A threshold shift is the vacuum step of a blank, which is the same stack with a layer of HfO₂, less this stack's. The learned potential is poor for open 4f shells, so it melted Y in place of Eu, and only the DFT relaxation tells the two apart. There Eu is trivalent, with its 4f electrons held in the core, so their levels are left out of the gap. Our DFT code has no PAW file of Eu, Gd or Yb with 4f in the core, so VASP calculated these cells. The undoped ones are our DFT code's.", "check_against_measurements": "This method missed its check: for six elements, differences between mean shifts were 0.32 V off, where 0.25 was allowed and predicting no change gives 0.44. That supports a large change's direction, and not its size. The other quantities are unchecked. Measured with Al alone, in other stacks: +40 mV for each 10¹⁴/cm² (Suarez-Segovia et al., IEEE Electron Device Letters), and +0.12 V for 0.56 nm of its oxide (Zheng et al., IEEE Transactions on Electron Devices, 2022). No measured shift was compared for Eu.", "limits": "There is no silicon channel, gate metal or fixed charge, and the layer was put at the interface by hand. The potentials have no explicit long-range electrostatics. PET-MAD's energies favour large dipoles more than r²SCAN's do, so it probably exaggerates differences between layers. The slab's free faces can set its gap. The melt's height is fixed by an assumed volume for each oxide, which the added thickness mostly repeats.", "note": "This is one small glass. Its step scatters from glass to glass by 0.6 to 1.2 V, depending on the layer, so only the mean of many is a prediction. A state's shares are of its weight inside VASP's PAW spheres, and another division would give other shares.", "zero_of_the_shifts": "The blank only adds HfO₂ to HfO₂, which should shift nothing, yet its vacuum step lies 0.26 ± 0.05 V from that of the stack with no layer, for an unknown cause. So the zero of these shifts is unsure by about that much, and those from the blank were mostly more negative than the measured ones.", "threshold_shift_of_all_cells_V": {"mean": 0.061, "standard_error": 0.088, "cells": 125, "mean_from_the_stack_with_no_layer": 0.329}, "r2SCAN": {"vacuum_step_hafnia_less_silica_eV": -1.791, "slab_gap_eV": 3.909, "highest_filled_state_shares": {"O": 0.92, "Si": 0.0, "Hf": 0.04, "Al": 0.01, "Eu": 0.03}, "lowest_empty_state_shares": {"O": 0.13, "Si": 0.0, "Hf": 0.86, "Al": 0.01, "Eu": 0.0}, "threshold_shift_V": 0.164, "largest_force_left_eV_per_angstrom": 0.082, "dopants": {"Al": {"effective_coordination_number": 3.98, "oxygen_bond_angstrom": 1.771, "share_of_its_oxygens_on_Si": 0.35, "share_of_its_oxygens_on_Hf": 0.5}, "Eu": {"effective_coordination_number": 4.95, "oxygen_bond_angstrom": 2.337, "share_of_its_oxygens_on_Si": 0.17, "share_of_its_oxygens_on_Hf": 0.75}}, "Si_O_Si_bridges": 42, "oxygens_on_one_Si": 12, "O_O_bonds": 0}, "structure_from_the_learned_potentials": {"cell_angstrom": [10.5, 10.5, 29.0], "elements": "O O O Si O Si Si Si O O O O O O Si O Si Si O O O O O O Si O Si O O Si Si Si O Si O O O Si Si O O O O O O O O Si O O O Si O Si O O O O O O Si O Si O Si O Si O Si O Si O O O O O O O Hf O O O O O O Hf Hf Hf O Hf O Hf O O Hf O O O O O O O O O O Hf O O Hf O O O O Hf O Hf Hf O O O O Hf O Hf O O Hf O O O Hf Hf O O Hf Hf Hf Hf O Hf Hf O O Hf O O O Al Eu O Al O Eu O Al Al O O O Al O Al O O", "tags": "10100011111111100111100011000101010111110011101110101110000000100111000011211211212212221111122212121121122211221111222221211221111121222221222111111111111111111111", "positions_angstrom": [[5.985, 7.387, 11.82], [4.009, 0.845, 5.95], [0.454, 0.96, 11.627], [4.506, 9.771, 6.065], [3.148, 3.468, 6.417], [2.521, 4.906, 7.014], [3.642, 5.022, 9.926], [9.371, 2.949, 9.409], [4.657, 2.713, 13.457], [1.37, 8.137, 10.255], [8.619, 2.046, 13.307], [1.037, 6.216, 12.702], [2.375, 5.682, 10.691], [8.852, 6.964, 12.514], [5.634, 4.014, 13.637], [4.399, 2.02, 8.31], [7.486, 9.611, 6.256], [4.072, 2.048, 9.916], [4.864, 5.397, 13.283], [2.686, 1.339, 10.49], [7.296, 0.161, 12.004], [7.993, 0.663, 6.115], [10.472, 0.589, 6.499], [8.596, 8.468, 5.842], [5.78, 0.164, 11.394], [7.666, 6.198, 10.228], [9.773, 7.464, 6.398], [3.448, 8.718, 5.354], [9.188, 4.302, 8.527], [1.29, 2.12, 10.863], [3.411, 1.947, 7.012], [9.006, 6.767, 10.934], [0.634, 7.739, 5.508], [0.658, 0.035, 12.943], [2.069, 1.305, 7.671], [9.658, 10.253, 13.517], [5.45, 7.586, 17.77], [8.197, 0.482, 13.308], [1.047, 5.129, 11.442], [8.72, 3.118, 10.89], [2.666, 6.396, 6.306], [0.243, 10.16, 8.895], [9.323, 8.232, 10.302], [3.636, 3.507, 10.366], [1.282, 3.532, 11.787], [9.349, 5.873, 6.325], [5.769, 9.702, 10.081], [4.905, 7.018, 13.006], [5.36, 7.729, 14.399], [8.902, 1.745, 8.393], [5.389, 1.596, 10.708], [9.834, 4.478, 7.039], [5.101, 5.45, 10.376], [8.46, 3.434, 12.492], [0.466, 2.641, 9.583], [1.863, 9.152, 7.194], [10.144, 7.732, 7.975], [6.03, 9.548, 5.483], [9.42, 3.087, 6.233], [0.948, 4.583, 7.188], [9.185, 1.55, 6.793], [3.348, 5.159, 8.371], [6.132, 6.673, 10.373], [7.209, 9.273, 7.819], [2.166, 7.961, 6.079], [6.943, 3.958, 12.653], [0.099, 8.567, 9.348], [10.194, 5.606, 10.661], [1.078, 0.036, 7.555], [4.611, 9.432, 7.662], [5.838, 8.989, 8.617], [5.655, 7.423, 9.006], [7.237, 3.187, 17.664], [0.276, 6.557, 17.713], [1.644, 4.278, 23.594], [4.31, 2.394, 17.949], [2.949, 7.427, 19.383], [4.083, 0.769, 23.644], [8.152, 0.007, 16.467], [3.946, 10.377, 15.668], [1.679, 2.531, 21.637], [7.942, 0.464, 18.716], [1.643, 0.778, 23.59], [6.895, 7.772, 23.595], [5.036, 5.112, 17.312], [5.52, 4.272, 22.121], [0.272, 4.274, 22.118], [8.188, 6.021, 23.218], [0.573, 4.334, 20.001], [0.907, 2.392, 19.47], [5.678, 1.044, 19.967], [3.384, 3.997, 16.877], [6.371, 9.754, 17.007], [4.085, 4.271, 23.645], [5.52, 0.77, 22.122], [9.333, 0.774, 23.646], [1.626, 1.012, 13.898], [1.681, 9.522, 21.636], [1.509, 2.388, 17.576], [9.336, 4.273, 23.644], [9.554, 4.38, 13.281], [0.482, 8.059, 19.935], [9.652, 2.526, 21.828], [9.315, 2.694, 19.032], [9.579, 9.264, 17.082], [8.187, 9.52, 23.22], [9.657, 9.526, 21.831], [4.404, 2.52, 21.831], [6.235, 9.273, 18.991], [3.008, 7.75, 16.259], [6.93, 6.023, 21.635], [9.655, 6.023, 21.825], [2.806, 1.306, 19.64], [3.731, 1.064, 14.0], [5.388, 3.888, 19.95], [1.31, 6.12, 19.373], [8.185, 2.523, 23.221], [4.405, 9.52, 21.828], [6.931, 9.517, 21.637], [6.895, 4.275, 23.591], [1.645, 7.771, 23.588], [3.111, 0.88, 17.349], [1.681, 6.019, 21.632], [9.623, 9.429, 19.116], [1.588, 9.865, 17.908], [4.405, 6.02, 21.828], [0.269, 0.776, 22.121], [9.335, 1.606, 16.302], [0.173, 0.58, 20.008], [3.093, 2.22, 15.693], [2.492, 9.41, 19.606], [7.338, 2.278, 19.493], [9.337, 7.771, 23.641], [9.923, 4.144, 16.484], [0.272, 7.772, 22.116], [5.523, 7.77, 22.121], [2.936, 6.02, 23.217], [2.935, 2.522, 23.22], [4.085, 7.77, 23.645], [4.644, 6.239, 19.009], [2.936, 9.519, 23.219], [6.929, 2.521, 21.638], [6.892, 0.771, 23.591], [4.781, 8.507, 16.085], [4.128, 9.867, 18.512], [7.846, 5.802, 16.887], [4.699, 10.473, 12.604], [1.909, 7.773, 11.907], [0.823, 2.92, 15.273], [6.101, 3.983, 15.18], [6.614, 4.639, 16.688], [5.469, 7.742, 20.116], [0.986, 8.115, 16.232], [1.353, 9.1, 12.928], [9.529, 5.84, 16.609], [4.367, 2.329, 19.745], [2.025, 4.609, 15.668], [10.089, 6.712, 15.163], [8.028, 8.428, 19.3], [8.993, 2.973, 17.31], [3.502, 7.525, 12.457], [9.914, 6.11, 13.544], [7.407, 0.076, 14.647], [2.864, 4.996, 18.636]]}, "structure_after_r2SCAN": {"cell_angstrom": [10.5, 10.5, 29.0], "elements": "O O O Si O Si Si Si O O O O O O Si O Si Si O O O O O O Si O Si O O Si Si Si O Si O O O Si Si O O O O O O O O Si O O O Si O Si O O O O O O Si O Si O Si O Si O Si O Si O O O O O O O Hf O O O O O O Hf Hf Hf O Hf O Hf O O Hf O O O O O O O O O O Hf O O Hf O O O O Hf O Hf Hf O O O O Hf O Hf O O Hf O O O Hf Hf O O Hf Hf Hf Hf O Hf Hf O O Hf O O O Al Eu O Al O Eu O Al Al O O O Al O Al O O", "tags": "10100011111111100111100011000101010111110011101110101110000000100111000011211211212212221111122212121121122211221111222221211221111121222221222111111111111111111111", "positions_angstrom": [[6.014, 7.35, 11.763], [4.009, 0.845, 5.95], [0.415, 0.879, 11.499], [4.506, 9.771, 6.065], [3.148, 3.468, 6.417], [2.521, 4.906, 7.014], [3.641, 5.003, 9.921], [9.395, 2.943, 9.383], [4.641, 2.742, 13.394], [1.39, 8.106, 10.202], [8.656, 2.005, 13.278], [0.996, 6.178, 12.673], [2.375, 5.65, 10.707], [8.774, 6.85, 12.424], [5.661, 4.008, 13.549], [4.399, 2.02, 8.31], [7.486, 9.611, 6.256], [4.074, 2.043, 9.908], [4.893, 5.398, 13.242], [2.7, 1.306, 10.492], [7.308, 0.188, 11.916], [7.993, 0.663, 6.115], [10.472, 0.589, 6.499], [8.596, 8.468, 5.842], [5.775, 0.183, 11.358], [7.675, 6.152, 10.114], [9.773, 7.464, 6.398], [3.448, 8.718, 5.354], [9.188, 4.302, 8.527], [1.284, 2.075, 10.823], [3.411, 1.947, 7.012], [9.002, 6.705, 10.853], [0.634, 7.739, 5.508], [0.63, -0.052, 12.815], [2.069, 1.305, 7.671], [9.636, 10.183, 13.413], [5.271, 7.618, 17.578], [8.194, 0.441, 13.236], [1.04, 5.076, 11.428], [8.761, 3.071, 10.865], [2.666, 6.396, 6.306], [0.243, 10.16, 8.895], [9.343, 8.196, 10.297], [3.589, 3.488, 10.358], [1.255, 3.468, 11.798], [9.349, 5.873, 6.325], [5.738, 9.715, 10.061], [4.921, 7.01, 12.942], [5.36, 7.76, 14.314], [8.902, 1.745, 8.393], [5.406, 1.626, 10.685], [9.834, 4.478, 7.039], [5.111, 5.407, 10.342], [8.452, 3.381, 12.439], [0.502, 2.66, 9.542], [1.863, 9.152, 7.194], [10.144, 7.732, 7.975], [6.03, 9.548, 5.483], [9.42, 3.087, 6.233], [0.948, 4.583, 7.188], [9.185, 1.55, 6.793], [3.348, 5.159, 8.371], [6.149, 6.626, 10.325], [7.209, 9.273, 7.819], [2.166, 7.961, 6.079], [6.935, 3.899, 12.519], [0.107, 8.561, 9.333], [10.204, 5.548, 10.617], [1.078, 0.036, 7.555], [4.611, 9.432, 7.662], [5.838, 8.989, 8.617], [5.655, 7.423, 9.006], [7.037, 3.19, 17.544], [0.121, 6.598, 17.541], [1.422, 4.282, 23.377], [4.13, 2.423, 17.757], [2.714, 7.497, 19.184], [3.861, 0.773, 23.427], [7.983, 0.035, 16.393], [3.863, 10.442, 15.517], [1.457, 2.536, 21.42], [7.755, 0.449, 18.636], [1.421, 0.782, 23.373], [6.674, 7.777, 23.378], [4.796, 5.102, 17.086], [5.299, 4.277, 21.904], [0.05, 4.279, 21.901], [7.967, 6.026, 23.001], [0.381, 4.344, 19.799], [0.71, 2.411, 19.269], [5.479, 1.049, 19.774], [3.089, 4.004, 16.715], [6.192, 9.809, 16.881], [3.864, 4.275, 23.428], [5.298, 0.775, 21.904], [9.112, 0.778, 23.429], [1.578, 0.945, 13.737], [1.459, 9.527, 21.419], [1.396, 2.519, 17.423], [9.114, 4.277, 23.427], [9.549, 4.317, 13.258], [0.238, 8.06, 19.759], [9.43, 2.53, 21.611], [9.134, 2.684, 18.858], [9.391, 9.299, 17.011], [7.965, 9.525, 23.003], [9.435, 9.53, 21.614], [4.182, 2.525, 21.614], [6.014, 9.293, 18.843], [2.887, 7.808, 16.058], [6.709, 6.028, 21.418], [9.433, 6.028, 21.608], [2.616, 1.321, 19.445], [3.658, 1.119, 13.884], [5.181, 3.892, 19.776], [1.111, 6.152, 19.194], [7.964, 2.527, 23.004], [4.184, 9.524, 21.611], [6.71, 9.522, 21.42], [6.673, 4.279, 23.374], [1.423, 7.776, 23.371], [2.953, 0.921, 17.146], [1.46, 6.024, 21.415], [9.348, 9.414, 19.028], [1.45, 9.967, 17.653], [4.184, 6.025, 21.611], [0.048, 0.781, 21.904], [9.141, 1.628, 16.182], [0.016, 0.568, 19.804], [2.903, 2.249, 15.506], [2.271, 9.489, 19.382], [7.156, 2.286, 19.332], [9.115, 7.776, 23.424], [9.735, 4.185, 16.337], [0.05, 7.776, 21.899], [5.302, 7.775, 21.904], [2.714, 6.024, 23.0], [2.714, 2.527, 23.002], [3.864, 7.774, 23.428], [4.4, 6.305, 18.759], [2.715, 9.524, 23.002], [6.707, 2.526, 21.421], [6.67, 0.776, 23.374], [4.655, 8.565, 15.921], [3.936, 9.885, 18.344], [7.672, 5.81, 16.891], [4.695, 10.502, 12.568], [1.917, 7.695, 11.84], [0.547, 2.982, 14.934], [6.254, 3.968, 15.038], [6.433, 4.666, 16.592], [5.225, 7.749, 19.917], [0.825, 8.215, 15.987], [1.296, 8.999, 12.858], [9.337, 5.88, 16.51], [4.18, 2.341, 19.536], [1.835, 4.64, 15.42], [9.88, 6.727, 15.055], [7.771, 8.392, 19.141], [8.794, 3.019, 17.149], [3.512, 7.496, 12.394], [9.855, 6.069, 13.471], [7.368, 0.018, 14.541], [2.652, 5.071, 18.447]]}, "run_times": ["melt and quench of 2 cells with the learned potential PET-MAD, 64 runs (164 atoms): 3,118 to 6,490 s each on 4 vCPUs (AMD EPYC).", "r²SCAN relaxation in VASP, 128 runs (164 atoms): 824 to 10,440 s each on 16 vCPUs (AMD EPYC, Intel Xeon).", "HSE06 single point in VASP, 4 runs (164 atoms): 1,146 to 2,116 s each on 16 vCPUs (AMD EPYC)."]}